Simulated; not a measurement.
{"formula": "SnO2", "space_group": "P4_2/mnm", "property": "the elastic constants, and the bulk, shear and Young's moduli", "method": {"name": "small strains, starting from the crystal as relaxed in MS2", "program": "VASP 6.6.1", "run_in": "MS2", "as_run": ["VASP strained the relaxed crystal, in MS2."], "in_general": "The cell is strained slightly along each independent direction, its atoms are relaxed, and the elastic constants are read from the stresses, in the ground state's own method and magnetic order. The moduli are Hill's means for a dense polycrystal at 0 K. They say how a perfect crystal gives at first, and nothing of when it yields or breaks. Our DFT code, VASP or ABINIT gives the forces and stresses, and our own scripts fit the constants to them. Outside our DFT code they also relax the atoms, and they correct VASP's stress for its cutoff."}, "notes": ["VASP strained the relaxed crystal, in MS2."], "structure": {"cell": {"a": 4.792, "c": 3.225}, "sites": [["Sn", "2a", 0, 0, 0], ["O", "4f", 0.3064, 0.3064, 0]], "relaxed_in": "MS2", "starting_structure": "a measured one from the Crystallography Open Database"}, "values": {"bulk_modulus_in_GPa": 186, "shear_modulus_in_GPa": 91, "Young's_modulus_in_GPa": 234}, "notes_on_the_results": {"notes": ["Elastic constants in GPa (atoms relaxed under strains of about 1%, x along a and y in the plane of a and b): C₁₁ = 230, C₁₂ = 154, C₁₃ = 136, C₃₃ = 395, C₄₄ = 89.1, C₆₆ = 192.", "A polycrystal, by Hill's mean: bulk modulus 186 GPa, shear modulus 90.5 GPa, Young's modulus 234 GPa, Poisson's ratio 0.29."]}, "run_times": {"this_calculation": ["The learned potential PET-OMat, finite-difference Hessian to precondition DFT's relaxation, 4 runs (6 atoms): 9 s each on 4 vCPUs (AMD EPYC), summing to 36 s.", "VASP, MS2 relaxation in a fixed cell for the elastic constants, 2 runs (6 atoms, 216 k-points): 2.9 min (4 steps) and 3.6 min (5 steps) on 16 vCPUs (AMD EPYC).", "VASP, MS2 relaxation in a fixed cell for the elastic constants, 2 runs (6 atoms, 216 k-points, 2 steps): 2.9 to 3.1 min each on 4 vCPUs (AMD EPYC).", "Together these used 2.2 vCPU-hours."]}}